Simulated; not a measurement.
{"formula": "Hg3ZnS4", "space_group": "P-43m", "property": "Seebeck coefficient against doping and temperature", "of": {"carriers": "holes"}, "method": {"name": "Boltzmann equation at a constant relaxation time, on HSE06's bands with spin–orbit coupling, as our own script fitted them to its levels and r²SCAN's", "program": "The DFT code and BoltzTraP2 26.3.1", "known_error": "In our tests on 16 doped crystals with gaps under 1 eV in r²SCAN, it missed 66 measured coefficients by 20 μV/K in the median, and nine in ten by under 70."}, "notes": ["BoltzTraP2 interpolated the bands from 142 k-points that symmetry leaves distinct, and misses further points near the edges by about 2 meV.", "Each mass is that of one parabolic band with as many holes and the same conductivity or Seebeck coefficient.", "While one sign of carrier conducts, the coefficient depends on how the relaxation time changes with energy, and not on its length. The second set of values has scattering in proportion to the density of states, which in doped crystals missed measurements by more, nearly always falling short, and sometimes had the wrong sign.", "Doping only moves the Fermi level in the static crystal's bands, which is crude at 10²¹ per cm³. Phonon drag and polarons are left out, and whether the crystal can be so doped or so heated isn't calculated."], "caution": "Some of these results are doubtful; see the notes after them.", "structure": {"cell": {"a": 5.757}, "sites": [["Hg", "3c", 0, 0.5, 0.5], ["Zn", "1a", 0, 0, 0], ["S", "4e", 0.2343, 0.2343, 0.2343]], "relaxed_in": "r²SCAN+rVV10", "starting_structure": "a calculated one from the Alexandria database"}, "values": {"net_doping_per_cm3": [1e+18, 1e+19, 1e+20, 1e+21], "seebeck_coefficient_microvolt_per_K": {"300 K": [600, 402, 210, 64], "600 K": [687, 489, 293, 118], "900 K": [703, 540, 343, 159]}, "seebeck_coefficient_with_scattering_by_density_of_states_microvolt_per_K": {"300 K": [559, 362, 174, 43], "600 K": [642, 445, 251, 81], "900 K": [-264, 465, 295, 113]}, "conductivity_over_relaxation_time_1e18_per_ohm_m_s": {"300 K": [0.033, 0.33, 3.3, 33], "600 K": [0.033, 0.33, 3.3, 33], "900 K": [0.033, 0.32, 3.2, 32]}, "undoped_seebeck_coefficient_microvolt_per_K": {"600 K": -617, "900 K": -384}, "undoped_seebeck_coefficient_with_scattering_by_density_of_states_microvolt_per_K": {"600 K": -818, "900 K": -529}, "undoped_conductivity_over_relaxation_time_1e18_per_ohm_m_s": {"600 K": 0.00028, "900 K": 0.014}, "undoped_carriers_of_each_sign_per_cm3": {"600 K": 1100000000000000.0, "900 K": 6e+16}, "fermi_level_below_the_valence_band_top_eV": {"300 K": [-0.12, -0.06, 0.01, 0.16], "600 K": [-0.28, -0.16, -0.04, 0.15], "900 K": [-0.47, -0.29, -0.11, 0.12]}, "conductivity_mass_in_electron_masses": {"300 K": [0.86, 0.86, 0.86, 0.84], "600 K": [0.86, 0.86, 0.86, 0.86], "900 K": [0.87, 0.87, 0.87, 0.89]}, "seebeck_mass_in_electron_masses": {"300 K": [2.3, 2.3, 2.3, 2.2], "600 K": [2.2, 2.2, 2.2, 2.2], "900 K": [2.2, 2.2, 2.2, 2.2]}, "highest_power_factor_over_relaxation_time_1e10_W_per_m_K2_s": {"300 K": 17, "600 K": 46, "900 K": 80}, "doping_at_that_power_factor_per_cm3": {"300 K": 3e+20, "600 K": 8e+20, "900 K": 1e+21}, "seebeck_coefficient_at_that_power_factor_microvolt_per_K": {"300 K": 127, "600 K": 135, "900 K": 159}, "gap_of_these_bands_eV": 1.04}, "ground_state": {"method": "r²SCAN+rVV10", "program": "dft", "energy_above_hull_meV_per_atom": 42, "magnetic_order": "none"}, "notes_on_the_results": {"notes": ["The bands are r²SCAN's, corrected by a fit to HSE06's own levels at 35 k-points. Near the edges the fit misses a point that is left out of it by about 5 meV, on average.", "The bands have a gap of 1.04 eV, against a gap of 0.40 eV in r²SCAN with spin–orbit coupling.", "Within 0.3 eV of their top, the valence bands have maxima at Γ (one valley, shared by 3 bands).", "The undoped crystal's own electrons and holes change the coefficient by 10 μV/K or more up to 10¹⁸ per cm³ at 900 K, and the second set's often at heavier doping and lower temperature too. Those values hang on the gap, and on giving electrons and holes the same relaxation time.", "The undoped values hang on the gap, and the coefficient above all on the assumption that electrons and holes have the same relaxation time. At 600 and 900 K they hold only for a perfect crystal, since a real one's defects can outnumber so few carriers. At 600 K the coefficient can be tens of μV/K off, since the sums count no state over 18 kT from the Fermi level. At 300 K the gap is too wide for the sums to give them.", "The highest power factor is sought among the dopings of 10¹⁷ to 10²¹ per cm³ that give the coefficient the carriers' own sign, and leave the Fermi level within 0.5 eV of the gap. At 900 K it is still rising at one of those limits.", "The remaining notes are on the crystal's structure and ground state.", "In r²SCAN+rVV10, a gap as narrow as this crystal's is often half the real one, or less."]}, "run_times": {"this_property": ["r²SCAN single point, 2 runs (8 atoms): 4 s (54 k-points) and 6 s (256 k-points) on 4 vCPUs (AMD EPYC).", "r²SCAN single point with band energies, 2 runs (8 atoms, 128 k-points): 5 s (bands at 2 k-points) and 12 s (bands at 48 k-points) on 4 vCPUs (AMD EPYC).", "r²SCAN+SOC single point with band energies, 3 runs (8 atoms, 5×5×5 k-mesh): from 12 s (bands at 19 k-points) to 23 s (bands at 62 k-points) on 16 vCPUs (AMD EPYC), summing to 57 s.", "r²SCAN+SOC single point with band energies, 5 runs (8 atoms, 5×5×5 k-mesh): from 8 s (bands at 4 k-points) to 23 s (bands at 8 k-points) on 4 vCPUs (AMD EPYC), summing to 87 s.", "Gaussian-process model of a hybrid's correction to the bands, 3 runs: 1 to 2 s each on 4 vCPUs (AMD EPYC), summing to 4 s.", "HSE06+SOC single point with band energies, 2 runs (8 atoms, 3×3×3 k-mesh, light settings): 78 s (bands at 13 k-points) and 3.2 min (bands at 18 k-points) on 16 vCPUs (AMD EPYC).", "BoltzTraP2, band interpolation and Boltzmann transport (8 atoms, 12 bands, 142 irreducible k-points): 13 s on 4 vCPUs (AMD EPYC).", "BoltzTraP2, band interpolation and search for valleys (8 atoms, 12 bands, 142 irreducible k-points): 13 s on 4 vCPUs (AMD EPYC).", "Together these used 96 vCPU-minutes."]}}